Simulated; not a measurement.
{"formula": "C12H10F13IN2S", "space_group": "P-1", "property": "orbital make-up of the electronic states", "method": {"name": "r²SCAN+rVV10, with Löwdin's projections of the states", "program": "our DFT code", "known_error": "In our tests on 61 crystals, our DFT code and VASP agreed within 0.05 eV on a centre and 1 point on a share nine times in ten, but another choice of orbitals often changes a share by 10 to 60% of itself, and typically moves a centre by 0.1 eV, or by 0.3 for an early metal's d and 0.7 for a metal's p."}, "notes": ["Our DFT code projects the states on free atoms' orbitals, made orthogonal by Löwdin's method, and our own script averages over energy, so counts and shares are approximate.", "A shell's centre is the mean energy of the middle 80% of its filled states, over all its element's atoms, and its marks are the means around their 10% and 90% points. Its count includes its share of the bonds, so a formally empty shell has one too.", "Energies are from the valence-band top, and states are counted down to −12 eV. A shell may have gaps between its marks, so its centre is a mean and needn't be a level. Weight in a distant band can pull a mark far out, and the centre too.", "The shares of the highest filled and the lowest empty state are means over any states that are degenerate with them. Those within 0.3 eV can differ, since a flatter band nearby can outweigh that state.", "The rest of the states lies in shells that aren't named, such as most elements' outer s, or in no orbital, as between the atoms.", "These states are calculated without spin–orbit coupling, which would split I 5p.", "The remaining notes are on the crystal's structure and ground state.", "In a crystal of molecules, the gap in r²SCAN+rVV10 was typically 35 to 45% narrower than by G₀W₀ in our tests.", "With spin–orbit coupling a gap in r²SCAN+rVV10 is usually too narrow, so it needn't be nearer the real one than the gap without."], "caution": "Some of these results are doubtful; see the notes after them.", "structure": {"cell": {"a": 6.229, "b": 8.742, "c": 16.163, "alpha": 82.64, "beta": 82.33, "gamma": 87.36}, "sites": [["C", "2i", 0.0429, 0.3224, 0.1142], ["C", "2i", 0.1156, 0.5331, 0.2209], ["C", "2i", 0.15, 0.8337, 0.9425], ["C", "2i", 0.1534, 0.6625, 0.348], ["C", "2i", 0.1668, 0.0462, 0.1262], ["C", "2i", 0.1896, 0.7762, 0.4894], ["C", "2i", 0.2393, 0.6893, 0.9547], ["C", "2i", 0.2457, 0.5401, 0.2938], ["C", "2i", 0.2299, 0.8849, 0.6299], ["C", "2i", 0.2794, 0.6634, 0.425], ["C", "2i", 0.3163, 0.7687, 0.567], ["C", "2i", 0.3548, 0.8766, 0.7074], ["H", "2i", 0.0504, 0.501, 0.757], ["H", "2i", 0.115, 0.6428, 0.1804], ["H", "2i", 0.0814, 0.9398, 0.1278], ["H", "2i", 0.1563, 0.4791, 0.9152], ["H", "2i", 0.198, 0.9429, 0.9574], ["H", "2i", 0.2102, 0.0562, 0.1883], ["H", "2i", 0.2437, 0.4292, 0.3335], ["H", "2i", 0.313, 0.0468, 0.0807], ["H", "2i", 0.3778, 0.6474, 0.9854], ["H", "2i", 0.4137, 0.5683, 0.2698], ["N", "2i", 0.0225, 0.1747, 0.1017], ["N", "2i", 0.1165, 0.5946, 0.92], ["S", "2i", 0.2513, 0.3853, 0.1601], ["I", "2i", 0.3619, 0.2465, 0.8937], ["F", "2i", 0.0179, 0.2568, 0.4814], ["F", "2i", 0.0215, 0.8552, 0.6603], ["F", "2i", 0.0587, 0.3624, 0.6232], ["F", "2i", 0.1635, 0.8055, 0.3035], ["F", "2i", 0.1981, 0.9213, 0.4496], ["F", "2i", 0.2782, 0.5189, 0.4666], ["F", "2i", 0.2429, 0.0298, 0.5911], ["F", "2i", 0.3021, 0.6257, 0.6098], ["F", "2i", 0.2709, 0.9845, 0.7541], ["F", "2i", 0.3313, 0.7383, 0.7535], ["F", "2i", 0.4352, 0.0993, 0.315], ["F", "2i", 0.4858, 0.6995, 0.395], ["F", "2i", 0.4741, 0.2024, 0.4598]], "relaxed_in": "r²SCAN+rVV10", "starting_structure": "a measured one from the Crystallography Open Database"}, "values": {"filled_shells": {"C 2p": {"electrons_per_atom": 2.2, "centre_eV": -6.92, "lower_mark_eV": -10.8, "upper_mark_eV": -2.8}, "H 1s": {"electrons_per_atom": 0.6, "centre_eV": -6.46, "lower_mark_eV": -10.6, "upper_mark_eV": -3.7}, "N 2p": {"electrons_per_atom": 3.2, "centre_eV": -6.75, "lower_mark_eV": -11.2, "upper_mark_eV": -2.5}, "S 3p": {"electrons_per_atom": 3.9, "centre_eV": -3.4, "lower_mark_eV": -7.3, "upper_mark_eV": -0.7}, "I 5p": {"electrons_per_atom": 5.7, "centre_eV": -0.22, "lower_mark_eV": -0.5, "upper_mark_eV": -0.1}, "F 2p": {"electrons_per_atom": 5.1, "centre_eV": -6.96, "lower_mark_eV": -10.5, "upper_mark_eV": -4.9}}, "shares_within_0.3_eV_of_the_valence_band_top_percent": {"I 5p": 89, "C 2p": 4, "S 3p": 3, "N 2p": 1, "H 1s": 1, "the rest": 2}, "shares_within_0.3_eV_of_the_conduction_band_bottom_percent": {"C 2p": 44, "N 2p": 26, "S 3p": 11, "H 1s": 3, "F 2p": 1, "I 5p": 1, "the rest": 15}, "shares_of_the_highest_filled_state_percent": {"I 5p": 68, "C 2p": 14, "S 3p": 12, "N 2p": 3, "H 1s": 1, "the rest": 2}, "shares_of_the_lowest_empty_state_percent": {"C 2p": 44, "N 2p": 25, "S 3p": 11, "H 1s": 4, "F 2p": 1, "the rest": 15}}, "ground_state": {"method": "r²SCAN+rVV10", "program": "our DFT code", "energy_above_hull_meV_per_atom": 242, "magnetic_order": "none"}, "notes_on_the_results": {"notes": ["What a shell has below the lowest energy that is counted, as in the 2s bands of N, O and F, is left out, so its count can be short. That limit may run through a band here, so the marks and centres of C 2p, H 1s, N 2p and F 2p may depend on it.", "The remaining notes are on the crystal's structure and ground state.", "Its volume ends 7% smaller than in the measured structure from which it began. The calculation leaves out thermal and zero-point expansion.", "The ground state's band edges weren't searched for again with spin–orbit coupling, so its gap with that may be too wide."]}, "run_times": {"this_property": ["Our DFT code, r²SCAN+rVV10 single point with density of states (78 atoms, 36 k-points, 252-point k-mesh for the density of states): 8.5 min on 16 vCPUs (Intel Xeon)."]}}